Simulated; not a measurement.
{"molecule": "IrCp(C2H4)(CO)", "what": "How carbonyl(cyclopentadienyl)(ethylene)iridium ionises, takes up an electron and breaks into ions, in the gas", "formula": "C8H9IrO", "ligands": {"Cp": "cyclopentadienyl", "C2H4": "ethylene", "CO": "carbonyl"}, "about": "Each species is calculated as one molecule in vacuum, in its lowest form found. Molecules are chosen to fill series, and some have never been made.", "series": ["The ions of MCp(C2H4)(CO), in the gas", "The ions of IrCp(CO)L (L neutral), in the gas", "Ions by the loss of Cp from MCp(C2H4)(CO), in the gas", "Ions by the loss of Cp from IrCp(CO)L (L neutral), in the gas", "Ions by the loss of C2H4 from MCp(C2H4)(CO), in the gas", "Ions by the loss of L from IrCp(CO)L (L neutral), in the gas", "Ions by the loss of CO from MCp(C2H4)(CO), in the gas", "Ions by the loss of CO from IrCp(CO)L (L neutral), in the gas"], "method": {"program": "PySCF 2.15.1, with density fitting. Our own code converges most of its orbitals, by direct minimisation, moves the atoms, and does some of its sums in a faster order.", "structures": "Relaxed in ωB97X-D3(BJ) and def2-TZVP (def2-SVP on C and H past 12 atoms), with core potentials beyond Kr, and with diffuse s and p functions for an anion. Differences of its forces gave the harmonic vibrations. Hirshfeld's charges and spins rest on spherical, spin-restricted Hartree–Fock atoms in their ground configurations, with fractional fillings.", "search": "A neutral's shapes, conformers and spins were searched with the learned potential OrbMol-v2, and then with DFT. Each ion was relaxed in its likely spins, first in def2-SVP, from the neutral's structure, from forms that the potential proposed and, with up to 8 atoms, from stretched and bent ones. It's the lowest form that any start reached, even if its bonds changed. Other isomers weren't searched for, and may lie lower. For IrCp(C2H4)(CO)⁻, a low form with other bonds that the search had passed over was then tried in ωB97M-V. Whatever its spin, such a further form is given only if, with the shared terms, it's over 0.05 eV below the first in ωB97M-V, and below it in another functional too.", "energies": "Differences of single points on those structures, with all electrons and scalar relativity (X2C), in x2c-TZVPPall with diffuse s, p and d functions (on H, x2c-TZVPall with a diffuse s). Each electronic state is the lowest found in ωB97X-D3(BJ), and the other methods start from it. Open shells are unrestricted, and so is a singlet where that was found to lower it. The main method is ωB97M-V, whose VV10 term is added after convergence, and B2GP-PLYP is a double hybrid. Each species has the spin that is lowest in ωB97M-V, unless all three other functionals put another lower. PBE0, and r²SCAN more so, tend to spread a hole or an extra electron too widely, which makes such ions too stable. An anion counts only if it holds its electron, in ωB97M-V and at its own structure, since the energy of one that doesn't depends on the basis.", "shared_terms": "Every method's value includes the same spin–orbit shift, from two-component X2C with Boettger's screening, in a split-valence basis, with 30% exact and 70% non-collinear Slater exchange, whose spin part is scaled where a transition metal's spin would otherwise change. In tests that scaling itself lowered a state by up to 0.14 eV (2% of an ionisation energy), and which states had it isn't recorded. The shift can also miss much of a degenerate level's lowering, which matters most in small radicals of heavy metals. Adiabatic values and thresholds are for 0 K, with the same unscaled zero-point energies. Vertical ones have none. An affinity is positive where the anion lies below the neutral.", "neutrals_whose_search_was_refined_in_PBE0-D3(BJ)_in_dft": ["IrCp(C2H4)(CO)", "Cp", "IrCp(CO)", "C2H4", "IrCp(C2H4)", "CO"]}, "checks_against_measurements": ["On 24 measured vertical ionisation energies of transition metals' compounds (d⁰ and d¹⁰ halides and oxides, metallocenes and two carbonyls), ωB97M-V is off by a mean of 0.22 eV (2.3%), which passes the limit of 5% that was set beforehand, as do its trends. It had no case like this one, so this counts as unchecked.", "On 23 measured adiabatic ionisation energies of transition metals' compounds (small oxides, carbonyls, Cp compounds and three monofluorides), ωB97M-V is off by a mean of 0.22 eV (2.9%), which passes the limit of 5% that was set beforehand, as do its trends. It had no case like this one, so this counts as unchecked.", "On 36 measured adiabatic electron affinities of transition metals' compounds (mostly oxides and carbonyls, with only two halides), ωB97M-V is off by a mean of 0.20 eV (9.8%), which passes the limit of 12% that was set beforehand, as do its trends. It had no case like this one, so this counts as unchecked.", "On 14 measured vertical detachment energies (two thirds of them of metal halides' closed-shell anions), ωB97M-V is off by a mean of 0.13 eV (2.7%), but that is too few to judge. It gave no value for 1 more. Its mean signed error is -2.0%, and its largest is 0.22 eV. Its differences between related molecules are 17% off, and 5 of the 5 that are clearly not zero have the right sign. The other methods' mean errors are PBE0-D3(BJ) 11.1% on 14, r²SCAN-D4 15.0% on 14, B2GP-PLYP-D3(BJ) 5.4% on 14, CCSD(T) 1.2% on 14.", "On 16 measured thresholds of dissociative ionisation (of halomethanes, three hydrides and three carbonyls), ωB97M-V is off by a mean of 0.25 eV (2.1%), which passes the limit of 3% that was set beforehand, as do its trends. It had no case like this one, so this counts as unchecked.", "Vertical affinities and the other thresholds have no check of their own."], "check_of_the_search": "120 of these molecules, of up to 25 atoms, were drawn at random and calculated again from other starts, with twice the search. Of 63 main-group ones, 59 kept their ionisation energies and adiabatic affinity within 0.05 eV (about 0.5% of an ionisation energy), and in 1 a value changed by over 0.2 eV or only one search found the ion. Of 57 with a transition metal, 54 kept their ionisation energies and adiabatic affinity within 0.05 eV (about 0.5% of an ionisation energy), and in none a value changed by over 0.2 eV or only one search found the ion.", "check_in_a_second_code": "Psi4 1.11 repeated ωB97M-V's single points for 56 small molecules drawn at random, from its own first guess and with no search for the electronic state. Of 99 adiabatic ionisation energies and affinities, 88 agree within 0.02 eV (about 0.2% of an ionisation energy, or 1% of an affinity), and 9 differ by over 0.1 eV. In 8 of those Psi4's total energies are the higher, as they would be if it stopped in a higher state. The median difference is 0.3 meV. ", "doubts": ["Some of these results are doubtful; see the notes after them."], "ionisation": {"vertical_ionisation_energy": {"eV": {"ωB97M-V": 7.59, "PBE0-D3(BJ)": 7.54, "r²SCAN-D4": 7.49, "B2GP-PLYP-D3(BJ)": 7.61}, "agreement": "They agree on its sign, and span 0.12 eV (2% of ωB97M-V's).", "of_which_eV": {"spin–orbit": -0.04}}, "adiabatic_ionisation_energy": {"eV": {"ωB97M-V": 7.16, "PBE0-D3(BJ)": 7.21, "r²SCAN-D4": 7.22, "B2GP-PLYP-D3(BJ)": 7.32}, "agreement": "They agree on its sign, and span 0.16 eV (2% of ωB97M-V's).", "of_which_eV": {"zero-point": 0.01, "spin–orbit": -0.04}}, "the_ion's_relaxation_from_the_neutral's_structure_in_ωB97M-V_eV": -0.43, "the_orbital_that_is_emptied_in_ωB97M-V": {"percent_on": {"C 2p": 63, "Ir 5d": 25, "O 2p": 8}, "rms_radius_Å": 2.1, "without_that_electron_it_is_a": "doublet"}}, "attachment": {"adiabatic_electron_affinity": {"eV": {"ωB97M-V": -0.41, "PBE0-D3(BJ)": -0.34, "r²SCAN-D4": -0.22, "B2GP-PLYP-D3(BJ)": -0.45}, "agreement": "They agree on its sign, and span 0.23 eV (56% of ωB97M-V's).", "of_which_eV": {"zero-point": 0.12, "spin–orbit": -0.02}}, "anion's_vertical_detachment_energy": {"eV": {"ωB97M-V": 0.65, "PBE0-D3(BJ)": 0.76, "r²SCAN-D4": 0.8, "B2GP-PLYP-D3(BJ)": 0.62}, "agreement": "They agree on its sign, and span 0.18 eV (28% of ωB97M-V's).", "of_which_eV": {"spin–orbit": -0.01}}, "the_extra_electron's_orbital_in_the_relaxed_anion_in_ωB97M-V": {"percent_on": {"C 2p": 44, "Ir 5d": 23, "O 2p": 16, "C 2s": 9, "beyond the free atoms' filled and partly filled shells": 8}, "rms_radius_Å": 2.2, "without_that_electron_it_is_a": "singlet"}, "notes": ["At the neutral's structure, IrCp(C2H4)(CO)⁻ isn't bound in these calculations, so no vertical affinity is given.", "In ωB97M-V the anion lies above the neutral and a free electron, so it's at best metastable.", "With its dipole of 2.8 D in ωB97M-V, the neutral may hold an electron very weakly at its own structure, farther out than these bases reach."]}, "breaking": {"a_threshold_is": "The least energy that an electron has to bring, for two parts at rest in their lowest forms. An ion can appear later than that, since no barrier or rate of breaking is calculated, and attachment happens only at the molecule's resonances, which aren't calculated either. A negative threshold means that the step gives out energy. To break a bond into neutrals or an ion pair, an electron usually has to excite the molecule first, which can take several eV more than the energy given. Only the breaks that are listed were calculated, and another, such as one within a ligand or the loss of H2 or HX, may need less.", "breaks": [{"parts": [{"species": "Ir(C2H4)(CO)", "name": "carbonyl(ethylene)iridium", "spins": {"Ir(C2H4)(CO)": "doublet", "Ir(C2H4)(CO)⁺": "singlet", "Ir(C2H4)(CO)⁻": "singlet"}, "in_ωB97M-V_eV": {"adiabatic ionisation energy": 7.76, "adiabatic electron affinity": 1.41}}, {"species": "Cp", "name": "cyclopentadienyl radical", "spins": {"Cp": "doublet", "Cp⁺": "triplet", "Cp⁻": "singlet"}, "in_ωB97M-V_eV": {"adiabatic ionisation energy": 8.32, "adiabatic electron affinity": 1.78}}], "thresholds": [{"bond dissociation energy at 0 K": "IrCp(C2H4)(CO) → Ir(C2H4)(CO) + Cp", "eV": {"ωB97M-V": 4.09, "PBE0-D3(BJ)": 4.16, "r²SCAN-D4": 4.06, "B2GP-PLYP-D3(BJ)": 4.42}, "agreement": "They agree on its sign, and span 0.36 eV (9% of ωB97M-V's).", "of_which_eV": {"zero-point": -0.25, "spin–orbit": -0.18}}, {"dissociative ionisation": "e⁻ + IrCp(C2H4)(CO) → Ir(C2H4)(CO)⁺ + Cp + 2 e⁻", "eV": {"ωB97M-V": 11.85, "PBE0-D3(BJ)": 11.81, "r²SCAN-D4": 11.74, "B2GP-PLYP-D3(BJ)": 12.11}, "agreement": "They agree on its sign, and span 0.37 eV (3% of ωB97M-V's).", "of_which_eV": {"zero-point": -0.19, "spin–orbit": 0.07}, "dissociation_energy_of_IrCp(C2H4)(CO)⁺_into_these_in_ωB97M-V_eV": 4.68}, {"dissociative ionisation": "e⁻ + IrCp(C2H4)(CO) → Ir(C2H4)(CO) + Cp⁺ + 2 e⁻", "eV": {"ωB97M-V": 12.4, "PBE0-D3(BJ)": 12.41, "r²SCAN-D4": 12.25, "B2GP-PLYP-D3(BJ)": 12.61}, "agreement": "They agree on its sign, and span 0.36 eV (3% of ωB97M-V's).", "of_which_eV": {"zero-point": -0.17, "spin–orbit": -0.18}, "dissociation_energy_of_IrCp(C2H4)(CO)⁺_into_these_in_ωB97M-V_eV": 5.24}, {"dissociative attachment": "e⁻ + IrCp(C2H4)(CO) → Ir(C2H4)(CO)⁻ + Cp", "eV": {"ωB97M-V": 2.68, "PBE0-D3(BJ)": 2.51, "r²SCAN-D4": 2.29, "B2GP-PLYP-D3(BJ)": 2.51}, "agreement": "They agree on its sign, and span 0.39 eV (15% of ωB97M-V's).", "of_which_eV": {"zero-point": -0.27, "spin–orbit": 0.07}, "dissociation_energy_of_IrCp(C2H4)(CO)⁻_into_these_in_ωB97M-V_eV": 2.27}, {"dissociative attachment": "e⁻ + IrCp(C2H4)(CO) → Ir(C2H4)(CO) + Cp⁻", "eV": {"ωB97M-V": 2.3, "PBE0-D3(BJ)": 2.43, "r²SCAN-D4": 2.37, "B2GP-PLYP-D3(BJ)": 2.59}, "agreement": "They agree on its sign, and span 0.29 eV (13% of ωB97M-V's).", "of_which_eV": {"zero-point": -0.24, "spin–orbit": -0.18}, "dissociation_energy_of_IrCp(C2H4)(CO)⁻_into_these_in_ωB97M-V_eV": 1.9}, {"ion pair": "e⁻ + IrCp(C2H4)(CO) → Ir(C2H4)(CO)⁺ + Cp⁻ + e⁻", "eV": {"ωB97M-V": 10.06, "PBE0-D3(BJ)": 10.08, "r²SCAN-D4": 10.05, "B2GP-PLYP-D3(BJ)": 10.27}, "agreement": "They agree on its sign, and span 0.22 eV (2% of ωB97M-V's).", "of_which_eV": {"zero-point": -0.18, "spin–orbit": 0.07}}]}, {"parts": [{"species": "IrCp(CO)", "name": "carbonyl(cyclopentadienyl)iridium", "spins": {"IrCp(CO)": "triplet", "IrCp(CO)⁺": "doublet", "IrCp(CO)⁻": "doublet"}, "in_ωB97M-V_eV": {"adiabatic ionisation energy": 6.87, "adiabatic electron affinity": 1.53}}, {"species": "C2H4", "name": "ethylene", "spins": {"C2H4": "singlet", "C2H4⁺": "doublet"}, "in_ωB97M-V_eV": {"adiabatic ionisation energy": 10.23}, "notes": ["No form of C2H4⁻ was found that holds its electron and lies less than 1 eV above C2H4, in ωB97X-D3(BJ) and without zero-point energy."]}], "thresholds": [{"bond dissociation energy at 0 K": "IrCp(C2H4)(CO) → IrCp(CO) + C2H4", "eV": {"ωB97M-V": 2.59, "PBE0-D3(BJ)": 2.71, "r²SCAN-D4": 2.63, "B2GP-PLYP-D3(BJ)": 2.88}, "agreement": "They agree on its sign, and span 0.29 eV (11% of ωB97M-V's).", "of_which_eV": {"zero-point": -0.14, "spin–orbit": -0.03}}, {"dissociative ionisation": "e⁻ + IrCp(C2H4)(CO) → IrCp(CO)⁺ + C2H4 + 2 e⁻", "eV": {"ωB97M-V": 9.46, "PBE0-D3(BJ)": 9.65, "r²SCAN-D4": 9.71, "B2GP-PLYP-D3(BJ)": 9.77}, "agreement": "They agree on its sign, and span 0.31 eV (3% of ωB97M-V's).", "of_which_eV": {"zero-point": -0.12, "spin–orbit": -0.03}, "dissociation_energy_of_IrCp(C2H4)(CO)⁺_into_these_in_ωB97M-V_eV": 2.3}, {"dissociative ionisation": "e⁻ + IrCp(C2H4)(CO) → IrCp(CO) + C2H4⁺ + 2 e⁻", "eV": {"ωB97M-V": 12.82, "PBE0-D3(BJ)": 12.92, "r²SCAN-D4": 12.79, "B2GP-PLYP-D3(BJ)": 13.16}, "agreement": "They agree on its sign, and span 0.37 eV (3% of ωB97M-V's).", "of_which_eV": {"zero-point": -0.2, "spin–orbit": -0.03}, "dissociation_energy_of_IrCp(C2H4)(CO)⁺_into_these_in_ωB97M-V_eV": 5.66}, {"dissociative attachment": "e⁻ + IrCp(C2H4)(CO) → IrCp(CO)⁻ + C2H4", "eV": {"ωB97M-V": 1.05, "PBE0-D3(BJ)": 1.15, "r²SCAN-D4": 1.02, "B2GP-PLYP-D3(BJ)": 1.07}, "agreement": "They agree on its sign, and span 0.13 eV (12% of ωB97M-V's).", "of_which_eV": {"zero-point": -0.19, "spin–orbit": 0.0}, "dissociation_energy_of_IrCp(C2H4)(CO)⁻_into_these_in_ωB97M-V_eV": 0.65}, {"ion pair": "e⁻ + IrCp(C2H4)(CO) → IrCp(CO)⁻ + C2H4⁺ + e⁻", "eV": {"ωB97M-V": 11.29, "PBE0-D3(BJ)": 11.36, "r²SCAN-D4": 11.18, "B2GP-PLYP-D3(BJ)": 11.35}, "agreement": "They agree on its sign, and span 0.18 eV (2% of ωB97M-V's).", "of_which_eV": {"zero-point": -0.26, "spin–orbit": 0.0}}]}, {"parts": [{"species": "IrCp(C2H4)", "name": "(cyclopentadienyl)(ethylene)iridium", "spins": {"IrCp(C2H4)": "singlet", "IrCp(C2H4)⁺": "doublet", "IrCp(C2H4)⁻": "doublet"}, "in_ωB97M-V_eV": {"adiabatic ionisation energy": 6.8, "adiabatic electron affinity": 0.92}}, {"species": "CO", "name": "carbon monoxide", "spins": {"CO": "singlet", "CO⁺": "doublet"}, "in_ωB97M-V_eV": {"adiabatic ionisation energy": 14.21}, "notes": ["No form of CO⁻ was found that holds its electron and lies less than 1 eV above CO, in ωB97X-D3(BJ) and without zero-point energy."]}], "thresholds": [{"bond dissociation energy at 0 K": "IrCp(C2H4)(CO) → IrCp(C2H4) + CO", "eV": {"ωB97M-V": 2.5, "PBE0-D3(BJ)": 2.81, "r²SCAN-D4": 2.95, "B2GP-PLYP-D3(BJ)": 2.85}, "agreement": "They agree on its sign, and span 0.45 eV (18% of ωB97M-V's).", "of_which_eV": {"zero-point": -0.16, "spin–orbit": -0.02}}, {"dissociative ionisation": "e⁻ + IrCp(C2H4)(CO) → IrCp(C2H4)⁺ + CO + 2 e⁻", "eV": {"ωB97M-V": 9.3, "PBE0-D3(BJ)": 9.6, "r²SCAN-D4": 9.73, "B2GP-PLYP-D3(BJ)": 9.7}, "agreement": "They agree on its sign, and span 0.43 eV (5% of ωB97M-V's).", "of_which_eV": {"zero-point": -0.14, "spin–orbit": -0.06}, "dissociation_energy_of_IrCp(C2H4)(CO)⁺_into_these_in_ωB97M-V_eV": 2.14}, {"dissociative ionisation": "e⁻ + IrCp(C2H4)(CO) → IrCp(C2H4) + CO⁺ + 2 e⁻", "eV": {"ωB97M-V": 16.71, "PBE0-D3(BJ)": 16.79, "r²SCAN-D4": 16.78, "B2GP-PLYP-D3(BJ)": 16.87}, "agreement": "They agree on its sign, and span 0.16 eV (1% of ωB97M-V's).", "of_which_eV": {"zero-point": -0.15, "spin–orbit": -0.02}, "dissociation_energy_of_IrCp(C2H4)(CO)⁺_into_these_in_ωB97M-V_eV": 9.55}, {"dissociative attachment": "e⁻ + IrCp(C2H4)(CO) → IrCp(C2H4)⁻ + CO", "eV": {"ωB97M-V": 1.58, "PBE0-D3(BJ)": 1.95, "r²SCAN-D4": 2.02, "B2GP-PLYP-D3(BJ)": 1.97}, "agreement": "They agree on its sign, and span 0.44 eV (28% of ωB97M-V's).", "of_which_eV": {"zero-point": -0.25, "spin–orbit": 0.02}, "dissociation_energy_of_IrCp(C2H4)(CO)⁻_into_these_in_ωB97M-V_eV": 1.17}, {"ion pair": "e⁻ + IrCp(C2H4)(CO) → IrCp(C2H4)⁻ + CO⁺ + e⁻", "eV": {"ωB97M-V": 15.79, "PBE0-D3(BJ)": 15.93, "r²SCAN-D4": 15.85, "B2GP-PLYP-D3(BJ)": 15.99}, "agreement": "They agree on its sign, and span 0.20 eV (1% of ωB97M-V's).", "of_which_eV": {"zero-point": -0.25, "spin–orbit": 0.02}}]}], "notes": ["In ωB97M-V the lowest dissociative ionisation here is e⁻ + IrCp(C2H4)(CO) → IrCp(C2H4)⁺ + CO + 2 e⁻, at 9.30 eV. Another is lower in r²SCAN-D4.", "In ωB97M-V the lowest dissociative attachment here is e⁻ + IrCp(C2H4)(CO) → IrCp(CO)⁻ + C2H4, at 1.05 eV. It's the lowest in the other methods too."]}, "structures": [{"species": "IrCp(C2H4)(CO)", "spin": "singlet", "in_ωB97X-D3(BJ)": {"parts": [{"part": "Ir", "count": 1, "Hirshfeld_charge_e": 0.13}, {"part": "Cp", "count": 1, "distances_Å": {"Ir–C": [2.204, 2.266, 2.27, 2.274, 2.281]}, "Hirshfeld_charge_e": 0.03}, {"part": "C2H4", "count": 1, "distances_Å": {"Ir–C": [2.112, 2.112]}, "Hirshfeld_charge_e": -0.1}, {"part": "CO", "count": 1, "distances_Å": {"Ir–C": 1.835}, "Hirshfeld_charge_e": -0.06}], "angles_degrees": {"C–Ir–C2H4": [90], "C–Ir–Cp": [136], "C2H4–Ir–Cp": [134]}, "zero_point_energy_eV": 4.061, "atoms_Å": "Ir 0.000 0.000 0.000; C 0.787 1.846 0.912; C -0.550 2.151 0.473; C -1.430 1.306 1.206; C -0.653 0.518 2.116; C 0.720 0.869 1.965; H 1.695 2.332 0.557; H -0.833 2.890 -0.274; H -2.513 1.261 1.094; H -1.051 -0.220 2.812; H 1.557 0.475 2.537; C -1.414 -1.264 -0.930; C -0.590 -2.028 -0.031; H -1.299 -1.395 -2.011; H -2.438 -1.016 -0.632; H 0.144 -2.732 -0.436; H -1.005 -2.345 0.932; C 1.193 -0.318 -1.358; O 1.941 -0.525 -2.210"}}, {"species": "IrCp(C2H4)(CO)⁺", "spin": "doublet", "⟨S²⟩_in_ωB97M-V": 0.75, "starts_relaxed": {"by the learned potential": 32, "by DFT": 3}, "in_ωB97X-D3(BJ)": {"parts": [{"part": "Ir", "count": 1, "Hirshfeld_charge_e": 0.27, "Hirshfeld_spin": 0.54}, {"part": "Cp", "count": 1, "distances_Å": {"Ir–C": [2.195, 2.221, 2.224, 2.237, 2.247]}, "Hirshfeld_charge_e": 0.42, "Hirshfeld_spin": 0.25}, {"part": "C2H4", "count": 1, "distances_Å": {"Ir–C": [2.178, 2.219]}, "Hirshfeld_charge_e": 0.18, "Hirshfeld_spin": 0.12}, {"part": "CO", "count": 1, "distances_Å": {"Ir–C": 1.909}, "Hirshfeld_charge_e": 0.13, "Hirshfeld_spin": 0.09}], "angles_degrees": {"C–Ir–C2H4": [94], "C–Ir–Cp": [131], "C2H4–Ir–Cp": [130]}, "zero_point_energy_eV": 4.066, "atoms_Å": "Ir 0.000 0.000 0.000; C 1.377 1.271 1.197; C 0.267 2.058 0.715; C -0.927 1.558 1.327; C -0.575 0.414 2.105; C 0.854 0.260 2.051; H 2.428 1.422 0.951; H 0.337 2.931 0.066; H -1.936 1.945 1.174; H -1.261 -0.194 2.694; H 1.435 -0.508 2.562; C 0.346 -2.191 -0.058; C -1.025 -1.917 -0.141; H 0.791 -2.506 0.891; H 0.918 -2.465 -0.948; H -1.669 -2.051 0.733; H -1.533 -1.947 -1.112; C 0.751 0.095 -1.753; O 1.233 0.178 -2.775"}}, {"species": "IrCp(C2H4)(CO)⁻", "spin": "doublet", "⟨S²⟩_in_ωB97M-V": 0.76, "starts_relaxed": {"by the learned potential": 28, "by DFT": 3}, "in_ωB97X-D3(BJ)": {"parts": [{"part": "Ir", "count": 1, "Hirshfeld_charge_e": 0.09, "Hirshfeld_spin": 0.29}, {"part": "Cp", "count": 1, "distances_Å": {"Ir–C": [2.263, 2.32, 2.32, 2.416, 2.416]}, "Hirshfeld_charge_e": -0.38, "Hirshfeld_spin": 0.12}, {"part": "C2H4", "count": 1, "distances_Å": {"Ir–C": [2.078, 2.078]}, "Hirshfeld_charge_e": -0.32, "Hirshfeld_spin": 0.01}, {"part": "CO", "count": 1, "distances_Å": {"Ir–C": 1.916}, "Hirshfeld_charge_e": -0.4, "Hirshfeld_spin": 0.58}], "angles_degrees": {"C–Ir–C2H4": [89], "C–Ir–Cp": [131], "C2H4–Ir–Cp": [140]}, "zero_point_energy_eV": 3.939, "atoms_Å": "Ir 0.000 0.000 0.000; C 1.515 1.005 -1.441; C 1.273 1.846 -0.307; C -0.088 2.292 -0.351; C -0.677 1.738 -1.536; C 0.299 0.956 -2.199; H 2.463 0.541 -1.711; H 2.000 2.097 0.465; H -0.567 2.973 0.351; H -1.716 1.859 -1.846; H 0.137 0.372 -3.107; C -1.705 -1.127 0.377; C -0.700 -1.933 -0.299; H -2.598 -0.815 -0.186; H -1.919 -1.338 1.433; H -0.863 -2.205 -1.353; H -0.197 -2.725 0.272; C 0.697 -0.566 1.693; O 0.572 -1.424 2.517"}}], "notes_on_the_results": {"doubts": ["ωB97M-V lies 0.37 eV outside the other functionals' range for e⁻ + IrCp(C2H4)(CO) → IrCp(C2H4)⁻ + CO (and over 0.3 eV for 2 more thresholds), so the main value is unsure. In smaller compounds of transition metals where it did so, CCSD(T) usually lay towards the others.", "The methods disagree on the form of IrCp(C2H4)(CO)⁻: another is lower in PBE0-D3(BJ), r²SCAN-D4 and B2GP-PLYP-D3(BJ), by up to 0.19 eV.", "The singlet of IrCp(CO) lies too close to its triplet to be sure of its spin."]}, "run_times": ["ωB97X-D3(BJ) relaxations of a neutral species, with its vibrations, and its single points in four functionals and with spin–orbit coupling, and its ions at that structure, its Hartree–Fock orbitals and its dipole in small fields, in PySCF (19 atoms): 1,000 s on 16 vCPUs (AMD EPYC).", "search over the ions' shapes, conformers and spins, with the learned potential OrbMol-v2, 6 runs (6 to 19 atoms): 25 to 223 s each on 4 vCPUs (AMD EPYC).", "ωB97X-D3(BJ) relaxations of a cation, with its vibrations, and its single points in four functionals and with spin–orbit coupling, in PySCF (19 atoms): 1,648 s on 16 vCPUs (Intel Xeon).", "ωB97X-D3(BJ) relaxations of an anion, with its vibrations, and its single points in four functionals and with spin–orbit coupling, in PySCF (19 atoms): 1,903 s on 16 vCPUs (AMD EPYC).", "ωB97X-D3(BJ) relaxations of an anion, with its vibrations, and its single points in four functionals and with spin–orbit coupling, in PySCF, 4 runs (9 to 19 atoms): 800 to 1,536 s each on 8 vCPUs (AMD EPYC, Intel Xeon).", "search over shapes, conformers and spins, with the learned potential OrbMol-v2 (9 atoms): 20 s on 4 vCPUs (AMD EPYC).", "ωB97X-D3(BJ) relaxations of a neutral species, with its vibrations, and its single points in four functionals and with spin–orbit coupling, and its ions at that structure, its Hartree–Fock orbitals and its dipole in small fields, in PySCF, 3 runs (9 to 17 atoms): 1,201 to 2,103 s each on 8 vCPUs (AMD EPYC).", "ωB97X-D3(BJ) relaxations of a cation, with its vibrations, and its single points in four functionals and with spin–orbit coupling, in PySCF, 3 runs (9 to 17 atoms): 495 to 1,044 s each on 8 vCPUs (AMD EPYC).", "ωB97X-D3(BJ) relaxations of a neutral species, with its vibrations, and its single points in four functionals and with spin–orbit coupling, and its ions at that structure, its Hartree–Fock orbitals and its dipole in small fields, in PySCF, 3 runs (2 to 10 atoms): 21 to 519 s each on 4 vCPUs (AMD EPYC).", "ωB97X-D3(BJ) relaxations of a cation, with its vibrations, and its single points in four functionals and with spin–orbit coupling, in PySCF, 3 runs (2 to 10 atoms): 26 to 537 s each on 4 vCPUs (AMD EPYC).", "ωB97X-D3(BJ) relaxations of an anion, with its vibrations, and its single points in four functionals and with spin–orbit coupling, in PySCF (10 atoms): 441 s on 4 vCPUs (AMD EPYC).", "ωB97X-D3(BJ) relaxations of an anion, in PySCF, 2 runs (2 to 6 atoms): 14 to 246 s each on 4 vCPUs (AMD EPYC, Intel Xeon)."]}